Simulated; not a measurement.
{"formula": "Y2IrAl4Ge2", "space_group": "I4/mmm", "property": "optical response and colour of a metal", "method": {"name": "r²SCAN", "program": "dft", "known_error": "In our tests on 21 metals, its reflectance near 633 nm missed the measured one by 4 percentage points in the median, but by 19 to 28 in copper, TiN and AuAl₂, and in an earlier test by 38 in VN."}, "notes": ["The spectrum is that of independent particles, without local fields or spin–orbit coupling. The free electrons' damping isn't calculated, but taken as 0.1 eV. The transitions between bands are smeared by 0.1 eV, and their lifetimes, which would smooth peaks and dips, are left out.", "A reflectance is a flat surface's at normal incidence, and the colour is that of its mirror reflection in daylight. They and ε are means over polarisations. The film is free-standing and has that mean ε, and the sunlight is AM1.5G. The sphere is far smaller than the wavelength, and a value for a range is a mean over photon energy. The dip is the lowest clear local minimum from 390 to 750 nm, and its place is only rough.", "The lowest plasmon is taken as the first energy at which ε₁ rises through zero with an ε₂ under 2, or under 5 if that zero is sharp. The strongest peak of energy loss can lie far higher. Over 8 eV ε₁ often grazes zero, so the plasmon can be many eV wide, and another zero could have counted. Its energy hasn't been tested against measurement."], "values": {"unscreened_plasma_energy_of_free_electrons_eV": 3.21, "least_unscreened_plasma_energy_over_polarisations_eV": 1.83, "polarisation_of_plasmon_and_onset": "across c", "lowest_plasmon_eV": 16.21, "interband_onset_eV": null, "reflectance_percent": {"450 nm": 45, "550 nm": 43, "633 nm": 42, "650 nm": 44}, "permittivity_at_633_nm": {"ε1": 5.8, "ε2": 14}, "dip_in_reflectance": {"wavelength_nm": 600, "reflectance_percent": 41}, "interband_ε2": {"0.5 eV": 20, "0.75 eV": 19, "1 eV": 22, "1.25 eV": 19, "1.5 eV": 20, "2 eV": 14, "3 eV": 15, "5 eV": 13}, "colour_CIELAB": {"L*": 71, "a*": 1, "b*": -3, "C*": 3}, "sunlight_absorbed_by_an_opaque_piece_percent": 51, "daylight_through_a_10_nm_film_percent": 30, "width_of_hyperbolic_range_eV": 0.14, "absorption_of_a_small_sphere_in_water_um2_per_um3": {"400 to 700 nm": 12, "700 to 1350 nm": 5.8}, "mean_interband_ε2_from_800_to_2500_nm": 20}, "structure": {"cell": {"a": 4.205, "c": 19.559}, "sites": [["Y", "4e", 0, 0, 0.1845], ["Ir", "2a", 0, 0, 0], ["Al", "8g", 0, 0.5, 0.0683], ["Ge", "4e", 0, 0, 0.3362]], "relaxed_in": "r²SCAN", "starting_structure": "a guess, made by putting other elements into another crystal's structure, and relaxing or resizing it with learned potentials"}, "ground_state": {"method": "r²SCAN", "program": "dft", "energy_above_hull_meV_per_atom": 0, "magnetic_order": "none"}, "notes_on_the_results": {"notes": ["The free electrons' plasma energy is 3.21 eV (3.7 across c and 1.8 along c). The plasmon is given for light polarised across c, where the crystal conducts best. That polarisation's ε₁ first rises through zero at 0.85 eV, but with an ε₂ of 19 that is too damped to count as a plasmon. The lowest zero that is sharp, or has little loss, is the plasmon at 16.21 eV.", "For light polarised across c, the ε₂ of the transitions between bands is already over 1 at 0.3 eV, the lowest energy that is looked at, so no onset is given. A clear window, in which it stays under 1 just above the plasmon, is looked for only where the plasmon lies under 5 eV.", "At 633 nm, depending on the polarisation, it reflects 40% across c and 47% along c, a contrast of 8 points by the unrounded values.", "The absorption of a small sphere of it in water has no strong, clear peak between 0.5 and 5 eV, but rises to 42 μm² per μm³ by 5 eV. The sphere's plasmon needs ε₁ near −3.5 and a small ε₂.", "From 0.45 eV to 0.59 eV the crystal is hyperbolic: ε₁ is negative for one polarisation and positive for another, and in both larger in size than ε₂. The loss matters least at 0.47 eV, where ε is −53 + 41i across c and 17 + 12i along c. Its lower end is set by the positive ε₁, and just beyond it ε is 13 + 13i along c. Its upper end is set by the negative ε₁, and just beyond it ε is −26 + 27i across c."]}, "run_times": {"this_property": ["r²SCAN single point with independent-particle optics (9 atoms, 400 k-points, 66 empty bands, k·p interpolation between the k-points): 15 min on 4 vCPUs (AMD EPYC)."]}}